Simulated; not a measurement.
{"formula": "ZrTi5Ru4", "space_group": "P4/mmm", "property": "Mössbauer parameters", "of": {"nucleus": "99Ru"}, "method": {"name": "r²SCAN", "program": "dft", "known_error": "In our tests its isomer shifts missed 11 measured ones by 0.06 mm/s on average, of a range of 1.9."}, "notes": ["The parameters are for atoms at rest. Velocities are for the γ ray of 89.4 keV. The coupling is eQVzz, for the excited level's tabulated quadrupole moment Q of +231 mb (Stone, IAEA, INDC(NDS)-0833, 2021). A site's number counts its element's sites in the structure's order.", "The isomer shift is against Ru metal, from the density at the nucleus by a straight line that is fitted to the measured shifts of 11 sites. Four of those are complex ions, which we calculated in salts of our own choice. We haven't compared this nucleus's calculated couplings with measured ones."], "structure": {"cell": {"a": 3.078, "c": 16.305}, "sites": [["Zr", "1a", 0, 0, 0], ["Ti", "1d", 0.5, 0.5, 0.5], ["Ti", "2h", 0.5, 0.5, 0.1261], ["Ti", "2h", 0.5, 0.5, 0.3123], ["Ru", "2g", 0, 0, 0.2178], ["Ru", "2g", 0, 0, 0.4061]], "relaxed_in": "r²SCAN", "starting_structure": "a calculated one from the Alexandria database"}, "values": {"sites": {"Ru1": {"isomer_shift_mm_per_s": 0.04, "quadrupole_coupling_mm_per_s": -0.01, "Vzz_1e21_V_per_m2": -0.171, "asymmetry": 0, "Vzz_axis": "along c"}, "Ru2": {"isomer_shift_mm_per_s": 0.03, "quadrupole_coupling_mm_per_s": -0.03, "Vzz_1e21_V_per_m2": -0.39, "asymmetry": 0, "Vzz_axis": "along c"}}, "mean_isomer_shift_mm_per_s": 0.03}, "ground_state": {"method": "r²SCAN", "program": "dft", "energy_above_hull_meV_per_atom": 26, "magnetic_order": "none"}, "notes_on_the_results": {"notes": ["By Löwdin's projections, Ru1's d orbitals hold 7.44 electrons, and dxy + dx²−y² − (dxz + dyz)/2 − dz² is −0.02, with z along the axis of Vzz; Ru2's d orbitals hold 7.43 electrons, and dxy + dx²−y² − (dxz + dyz)/2 − dz² is −0.02, with z along the axis of Vzz. These counts move charge from anions to cations, so they compare only between sites with like neighbours, and to about 0.03 electron. A positive imbalance makes Vzz more positive, but uneven p orbitals, which aren't counted, often outweigh it."]}, "run_times": {"this_property": ["r²SCAN single point with electric field gradients, 2 runs (10 atoms): 14 s (1,350 k-points) and 20 s (2,646 k-points) on 16 vCPUs (AMD EPYC).", "r²SCAN single point (10 atoms, 576 k-points): 30 s on 4 vCPUs (AMD EPYC).", "Together these used 11 vCPU-minutes."]}}